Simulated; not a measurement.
{"formula": "K2Ga2As2O7", "space_group": "P-3m1", "property": "spin–orbit splittings at the band edges", "method": {"name": "r²SCAN with spin–orbit coupling", "program": "dft", "known_error": "In our tests on 11 semiconductors with no atom heavier than tellurium, r²SCAN's split-off energies were typically 5% under the measured ones (in Carrier and Wei, arXiv:cond-mat/0403409), while its gaps are usually too narrow, and its spin splittings have had only one test against measurement (Sakano et al., arXiv:1205.3005)."}, "notes": ["The bands, and so the gap, were made self-consistent with spin–orbit coupling, with no atom moved.", "The crystal has an inversion, which with time reversal keeps every level twofold, so no band's spins are split.", "Coordinates of k are in the reciprocal axes of the conventional cell.", "The remaining notes are on the crystal's structure and ground state.", "The gap in r²SCAN is typically 20 to 30% too narrow, by our tests."], "structure": {"cell": {"a": 5.552, "c": 8.404}, "sites": [["K", "2d", "1/3", "2/3", 0.4068], ["Ga", "2c", 0, 0, 0.2099], ["As", "2d", "1/3", "2/3", 0.814], ["O", "1a", 0, 0, 0], ["O", "6i", 0.1765, 0.8235, 0.7011]], "relaxed_in": "r²SCAN", "starting_structure": "a guess, made by putting other elements into another crystal's structure, and relaxing or resizing it with learned potentials"}, "values": {"r²SCAN_gap_without_the_coupling_eV": 4.62, "r²SCAN_gap_with_the_coupling_eV": 4.62, "valence_top_at": "near k = (0.08, 0.08, 0)", "conduction_bottom_at": "K", "valence_spin_splitting_meV": 0, "valence_spin_splitting_coefficient_α_eV_Å": 0, "conduction_spin_splitting_meV": 0, "conduction_spin_splitting_coefficient_α_eV_Å": 0}, "ground_state": {"method": "r²SCAN", "program": "dft", "energy_above_hull_meV_per_atom": 0, "magnetic_order": "none"}, "notes_on_the_results": {"notes": ["Without the coupling, neither edge is a threefold level that lies clear of the other bands, so no split-off energy is given."]}, "run_times": {"this_property": ["r²SCAN+SOC single point with band energies (13 atoms, 48 k-points, with a search for the band edges over many further k-points): 9 s on 16 vCPUs (Intel Xeon)."]}}